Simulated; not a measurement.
{"reaction": "[RuF₅(H₂O)]⁻ + F⁻ ⇌ [RuF₆]²⁻ + H₂O", "what": "Binding of F⁻, to give Ru(IV) with 6 × fluoride, at a net charge of −2", "ligand": {"name": "fluoride", "as_a_neutral_molecule": "HF", "SMILES_without_its_movable_protons,_and_with_its_donors_numbered": "[F-:1]"}, "about": "An equilibrium in water at 25 °C and infinite dilution, of the sort that decides what wet etches, cleans and polishes dissolve and keep in solution. A complex here has one central atom, and is given in its lowest form found, with whatever number of bound waters that has. Ions and ligands are crossed to fill series, so many of these species would really precipitate, polymerise or react further, or form too slowly to be seen, and none of that is considered.", "series": ["Binding of F⁻, to give M(IV) with 6 × fluoride, at a net charge of −2", "Binding of L, with a charge of −1, to give Ru(IV) with 6 × L, at a net charge of −2", "Binding of F⁻, to give Ru(IV) with n × fluoride, at a net charge of +4 − n"], "method": {"solvent": "There are two models of the water, both inside a continuum. The fuller one gives each solute 12 explicit outer waters, beyond any that are bound to its centre. The other has no outer waters. The continuum has no hydrogen bonds, and hydrates small or highly charged ions too weakly, so without outer waters a reaction that neutralises charge is often too favourable by many powers of ten.", "structures": "The learned potential OrbMol-v2, with a cheap continuum and corrections from DFT, searched the number of bound waters, the donors, the protons' places, the shape and the conformation. The lowest forms were then relaxed in B3LYP-D4 by PySCF, in C-PCM water with SMD's radii, with def2-SVP on H to F, def2-TZVP on heavier atoms (less the main groups' f functions), and diffuse functions on N, chalcogens and halogens. They were ranked by their free energy in ωB97M-V, the main method, less 8 kJ/mol for each bound water, which is our estimate of its gain from outer waters. The lowest was given outer waters, as were any close second and any likely form with one or two more bound waters, which may last only among outer ones. The lowest of those was then taken, by that method and the potential's vibrations, or by DFT's own where those were in doubt. It's used in every method. The model with no outer waters uses the form from which that cluster was begun, which needn't be its own lowest. Except under its clusters, a species is described below as it is with no outer waters.", "outer_waters": "The learned potential searched about 250 arrangements of the outer waters on that form, and B3LYP-D4 relaxed the whole of the likeliest cluster in which the solute keeps its protons and ligands. Its vibrations are from one-sided differences of DFT's forces, less the potential's estimate of their anharmonic error. A solute X has the chemical potential of X(H₂O)₁₂, less that of (H₂O)₁₂ at a twelfth of the liquid's concentration. One minimum so stands for the liquid's many arrangements. Bound waters may come off as it relaxes, which leaves more than 12 outer ones, and those further ones are subtracted at water's own chemical potential. The solute's conformation isn't searched again among the waters, so it may keep an inner hydrogen bond that they would really open. A free ligand, or an ion with only water's ligands, usually has the mean of two or three independent searches. Any CCSD(T) value with outer waters is ωB97M-V's, plus what CCSD(T) changes in the reaction without them, in which each proton is for this counted as H₃O⁺ less H₂O. There is none if a species has another form among the waters.", "free_energies": "All methods share the terms for nuclear motion: a rigid rotor with B3LYP-D4's unscaled harmonic vibrations, from differences of its forces, with Grimme's free-rotor entropy for modes under about 100 cm⁻¹. Small imaginary wavenumbers, which waters' nearly free turns often give, count as real. The terms include the spin's multiplicity and the symmetry number, which for a complex and its clusters is that of its donors on the nearest ideal polyhedron, halved if it's chiral and its ligand isn't. A linear complex has the whole molecule's, if that is larger. Other forms, conformers and orbital degeneracy aren't counted. Solutes are at 1 mol/L, and water is the pure liquid.", "stand_ins": "So it searched again, with a closed-shell element standing in for the centre, for the forms and outer waters of [RuF₅(H₂O)]⁻, and for the forms and outer waters of [RuF₆]²⁻. DFT relaxed both results with the real element, and the second was taken if it was clearly lower or a new form.", "energies": "Final energies are single points by PySCF, in the def2-TZVPD basis with density fitting, in SMD's continuum of water at 25 °C, with SMD18's radii for Br and I and at least 2 Å for each metal. Elements past Kr have def2's scalar-relativistic core potentials, and there is no other relativity, no spin–orbit coupling and no counterpoise correction. The second continuum is C-PCM, with 1.2 times the van der Waals radii (1.32 Å for H, and at least 2.4 Å for metals) and no surface tensions. The values in a vacuum are on the same structures. There most ions with two or more negative charges don't bind their last electrons, which only the basis holds in. Open shells are unrestricted. Several fillings of the centre's open shell were tried where its levels lie close.", "water": "With outer waters, a water molecule's chemical potential is the step from (H₂O)₁₂ to (H₂O)₁₃, by the means of about 16 searches of each. Without them, it's that of one molecule in the continuum, at 55.34 mol/L.", "properties": "Charges, spins and Wiberg's bond orders are of ωB97M-V's orbitals in SMD, in intrinsic atomic orbitals that are built on the free atoms' Hartree–Fock orbitals. The frontier levels are that calculation's too, where the lowest empty one is often a diffuse state, and the dipole is about the centre of mass.", "tests": "Of 464 species that were searched again with twice the starts, 13 came out over 14 kJ/mol lower with outer waters, which is 2.5 powers of ten in a constant, and 13 as much higher. The largest fall was 25 kJ/mol. Of 925 searches of outer waters on ions that had several, 1 ended over 25 kJ/mol above their middle one, or the lower of two. Such a stray is left out, but wouldn't be noticed in a complex with a ligand, which nearly always has only one. In 189 reactions with no outer waters, ωB97M-V/def2-QZVPPD was 2.9 kJ/mol from the main method on average (4.2% of their free energies' mean size). In 189 reactions with no outer waters, ωB97M-V by Psi4 was 0.9 kJ/mol from the main method on average (1.3% of their free energies' mean size).", "runs": "The runs below include those on rival forms, whose warnings needn't apply to the forms that are used."}, "results": [{"model": "with 12 outer waters", "equation": "[RuF₅(H₂O)]⁻ + F⁻ ⇌ [RuF₆]²⁻ + H₂O", "known_error": "Against 553 binding constants that were measured, or follow from measured constants, ωB97M-V's values with 12 outer waters were 2.5 powers of ten off on average (50% of their mean size), with a mean error of +1.8. The other methods' average misses were: PBE0-D3(BJ) 3.3, r²SCAN-D4 2.9, CCSD(T) 2.5 (on 131). Between like-charged cases that differ only in the ion or the ligand, the 2741 changes were off by 67% of their measured mean size, and 92% of the 1754 of a power of ten or more had the right sign. Within one oxidation state, the 2708 changes were off by 67% of their measured mean size, and 92% of the 1736 of a power of ten or more had the right sign. The check of ωB97M-V, whose marks were 2 powers of ten, 50% and 85%, was missed. For the 270 with a ligand that we class, like this one, as binding by one donor, the mean error was +0.3, with a standard deviation of 1.9. For the 12 with this case's charges, the mean error was −0.8, with a standard deviation of 2.0. For the 44 with this ligand, the mean error was +0.1, with a standard deviation of 1.5. Too few have this ion to give an error for those.", "scatter": "Independent searches of one solute's outer waters scatter by about 6 kJ/mol, which here is a standard deviation of about 1.5 in the value.", "log₁₀ K of binding": {"ωB97M-V": -1.9, "PBE0-D3(BJ)": -2.8, "r²SCAN-D4": -3.3}, "agreement": "The 3 methods agree in sign, and span 1.4, or 74% of ωB97M-V's value. They share the structures and the model of the water, whose errors aren't in that spread."}, {"model": "with no outer waters", "equation": "[RuF₅(H₂O)]⁻ + F⁻ ⇌ [RuF₆]²⁻ + H₂O", "known_error": "Against 553 binding constants that were measured, or follow from measured constants, ωB97M-V's values with no outer waters were 9.3 powers of ten off on average (185% of their mean size), with a mean error of +9.3. The other methods' average misses were: PBE0-D3(BJ) 10.0, r²SCAN-D4 10.1, LC-ωPBE-D3(BJ) 10.4, CCSD(T) 9.1 (on 188). Between like-charged cases that differ only in the ion or the ligand, the 2741 changes were off by 121% of their measured mean size, and 93% of the 1754 of a power of ten or more had the right sign. Within one oxidation state, the 2708 changes were off by 120% of their measured mean size, and 93% of the 1736 of a power of ten or more had the right sign. The check of ωB97M-V, whose marks were 2 powers of ten, 50% and 85%, was missed. For the 270 with a ligand that we class, like this one, as binding by one donor, the mean error was +6.9, with a standard deviation of 5.1. For the 12 with this case's charges, the mean error was +3.5, with a standard deviation of 5.4. For the 44 with this ligand, the mean error was +14.4, with a standard deviation of 3.7. Too few have this ion to give an error for those.", "log₁₀ K of binding": {"ωB97M-V": 13.7, "PBE0-D3(BJ)": 13.5, "r²SCAN-D4": 14.3, "LC-ωPBE-D3(BJ)": 13.1}, "agreement": "The 4 methods agree in sign, and span 1.2, or 9% of ωB97M-V's value. They share the structures and the model of the water, whose errors aren't in that spread.", "in_another_continuum": {"ωB97M-V in C-PCM": 14.3}}], "free_energy's_parts_kJ_per_mol": {"ωB97M-V energy in a vacuum": 123.1, "ωB97M-V SMD solvation": -201.1, "B3LYP-D4 nuclear motion, with spin and symmetry": -0.2, "total with no outer waters": -78.2, "ωB97M-V change to the model with outer waters": 89.0, "total with 12 outer waters": 10.8}, "species": [{"species": "[RuF₅(H₂O)]⁻", "spin": "triplet", "spins_tried": ["triplet", "singlet"], "ωB97M-V_⟨S²⟩": 2.008, "coordination_number": 6, "shape": "octahedral", "opposite_each_other": ["F and F", "F and F", "F and H₂O"], "bonds_to_the_centre": [{"donor": "F", "B3LYP-D4_lengths_Å": [1.891, 1.892, 1.925, 1.952, 1.953], "ωB97M-V_bond_orders": [0.59, 0.58, 0.53, 0.47, 0.47]}, {"donor": "H₂O", "B3LYP-D4_lengths_Å": [2.074], "ωB97M-V_bond_orders": [0.33]}], "ωB97M-V_charges_e": {"Ru": 1.91, "F, on average": -0.62, "H₂O": 0.22}, "ωB97M-V_spin_on_the_centre": 1.68, "most_positive_proton": {"on": "O", "ωB97M-V_charge_e": 0.452, "B3LYP-D4_bond_length_Å": 0.974}, "ωB97M-V_levels_eV": {"highest filled": -9.724, "lowest empty": -1.337}, "ωB97M-V_dipole_D": 9.78, "ωB97M-V_SMD_solvation_energy_kJ_per_mol": -311.1, "B3LYP-D4_zero_point_energy_kJ_per_mol": 92.8, "symmetry_number": 4, "searched": {"relaxations by the learned potential": 704, "constitutions ranked by DFT": 17, "forms that DFT began to relax": 25}, "its_clusters_with_outer_waters": [{"hydrogen_bonds_given_to_the_outer_waters": 2, "hydrogen_bonds_taken_from_them": 6, "ωB97M-V_charge_on_them_e": -0.03, "B3LYP-D4_bonds_to_the_centre_Å": {"F": [1.908, 1.911, 1.939, 1.954, 1.959], "H₂O": [1.987]}, "ωB97M-V_chemical_potential_less_that_with_no_outer_waters_kJ_per_mol": -26.3}]}, {"species": "F⁻", "spin": "singlet", "ωB97M-V_most_negative_donor's_charge_e": -1.0, "ωB97M-V_levels_eV": {"highest filled": -10.196, "lowest empty": 3.901}, "ωB97M-V_dipole_D": 0.0, "ωB97M-V_SMD_solvation_energy_kJ_per_mol": -358.7, "B3LYP-D4_zero_point_energy_kJ_per_mol": 0.0, "symmetry_number": 1, "its_clusters_with_outer_waters": [{"hydrogen_bonds_given_to_the_outer_waters": 0, "hydrogen_bonds_taken_from_them": 5, "ωB97M-V_charge_on_them_e": -0.36, "ωB97M-V_chemical_potential_less_that_with_no_outer_waters_kJ_per_mol": -73.5}, {"hydrogen_bonds_given_to_the_outer_waters": 0, "hydrogen_bonds_taken_from_them": 4, "ωB97M-V_charge_on_them_e": -0.35, "ωB97M-V_chemical_potential_less_that_with_no_outer_waters_kJ_per_mol": -68.4}, {"hydrogen_bonds_given_to_the_outer_waters": 0, "hydrogen_bonds_taken_from_them": 4, "ωB97M-V_charge_on_them_e": -0.33, "ωB97M-V_chemical_potential_less_that_with_no_outer_waters_kJ_per_mol": -70.5}]}, {"species": "[RuF₆]²⁻", "spin": "triplet", "spins_tried": ["triplet", "singlet"], "ωB97M-V_⟨S²⟩": 2.008, "coordination_number": 6, "shape": "octahedral", "bonds_to_the_centre": [{"donor": "F", "B3LYP-D4_lengths_Å": [1.903, 1.903, 1.96, 1.96, 1.96, 1.96], "ωB97M-V_bond_orders": [0.56, 0.56, 0.46, 0.46, 0.46, 0.46]}], "ωB97M-V_charges_e": {"Ru": 1.93, "F, on average": -0.66}, "ωB97M-V_spin_on_the_centre": 1.7, "ωB97M-V_levels_eV": {"highest filled": -9.065, "lowest empty": -0.777}, "ωB97M-V_dipole_D": 0.0, "ωB97M-V_SMD_solvation_energy_kJ_per_mol": -840.0, "B3LYP-D4_zero_point_energy_kJ_per_mol": 30.2, "B3LYP-D4_symmetric_stretch_of_the_bonds_to_the_centre_cm⁻¹": 571, "symmetry_number": 24, "searched": {"relaxations by the learned potential": 704, "constitutions ranked by DFT": 5, "forms that DFT began to relax": 9}, "B3LYP-D4_harmonic_wavenumbers_cm⁻¹": "175 186 188 192 202 204 236 268 269 489 496 512 513 547 571", "B3LYP-D4_atoms_Å": "Ru 0.000 0.000 0.000; F 1.948 0.104 -0.187; F -1.948 -0.104 0.187; F 0.192 -0.110 1.948; F -0.092 1.897 0.115; F -0.192 0.109 -1.948; F 0.092 -1.897 -0.115", "its_clusters_with_outer_waters": [{"hydrogen_bonds_given_to_the_outer_waters": 0, "hydrogen_bonds_taken_from_them": 6, "ωB97M-V_charge_on_them_e": -0.3, "B3LYP-D4_bonds_to_the_centre_Å": {"F": [1.884, 1.895, 1.956, 1.958, 1.965, 1.972]}, "ωB97M-V_chemical_potential_less_that_with_no_outer_waters_kJ_per_mol": -17.2}], "the_first_cluster's_B3LYP-D4_atoms_Å": "Ru 0.000 0.000 0.000; F 1.337 1.389 0.380; F -1.346 -1.378 -0.348; F -1.130 0.781 1.306; F -0.825 1.151 -1.372; F 1.132 -0.754 -1.304; F 0.809 -1.143 1.365; O -0.102 -1.269 3.899; H 0.315 -0.493 4.353; H 0.226 -1.230 2.974; O -0.549 2.922 4.228; H -1.454 2.538 4.181; H -0.286 3.127 3.302; O -3.215 2.618 1.563; H -3.282 2.391 2.520; H -2.393 2.167 1.293; O -2.835 -0.883 3.800; H -3.104 -1.090 2.871; H -1.860 -1.037 3.828; O -1.044 3.859 -0.809; H -0.608 3.886 0.068; H -0.979 2.918 -1.062; O 0.371 3.552 1.661; H 1.088 4.199 1.756; H 0.791 2.761 1.251; O -3.079 1.759 4.166; H -3.025 0.766 4.066; H -3.715 1.929 4.876; O -3.449 0.779 -2.179; H -3.973 0.816 -1.350; H -2.521 0.877 -1.886; O 1.038 0.909 5.087; H 0.980 0.894 6.054; H 0.463 1.670 4.803; O -3.608 -1.448 1.201; H -2.797 -1.448 0.650; H -4.112 -0.661 0.890; O 0.574 -3.650 5.096; H -0.151 -3.841 5.710; H 0.324 -2.791 4.675; O -4.823 0.873 0.275; H -4.328 1.577 0.774; H -5.764 1.091 0.358"}], "run_times": ["a search by a learned potential (OrbMol-v2, with a cheap continuum), with single points and forces by B3LYP-D4 in C-PCM water in PySCF, 4 runs (7 to 12 atoms): 68 to 105 s each on 8 vCPUs (AMD EPYC, Intel Xeon).", "relaxation of the likeliest forms by B3LYP-D4 in C-PCM water, in PySCF, 5 runs (7 to 12 atoms): 85 to 388 s each on 8 vCPUs (AMD EPYC, Intel Xeon).", "a search by a learned potential (OrbMol-v2, with a cheap continuum and a closed-shell stand-in for the centre), with single points and forces by B3LYP-D4 in C-PCM water in PySCF, 4 runs (7 to 9 atoms): 57 to 136 s each on 8 vCPUs (AMD EPYC).", "relaxation of the likeliest forms by B3LYP-D4 in C-PCM water, in PySCF, 4 runs (3 to 9 atoms): 17 to 411 s each on 4 vCPUs (AMD EPYC).", "a search by a learned potential (OrbMol-v2, with a cheap continuum), with single points by B3LYP-D4 in C-PCM water in PySCF (3 atoms): 18 s on 8 vCPUs (AMD EPYC).", "vibrations by B3LYP-D4 in C-PCM water, in PySCF, 3 runs (3 to 9 atoms): 5 to 226 s each on 4 vCPUs (AMD EPYC).", "def2-TZVPD single points in PySCF, in four functionals in SMD water, and in ωB97M-V also in C-PCM and a vacuum, 11 runs (1 to 9 atoms): 8 to 523 s each on 4 vCPUs (AMD EPYC, Intel Xeon).", "a search of outer waters by a learned potential (OrbMol-v2, with a cheap continuum), 5 runs (37 to 45 atoms): 409 to 798 s each on 32 vCPUs (AMD EPYC).", "relaxation with outer waters by B3LYP-D4 in C-PCM water, in PySCF, 7 runs (37 to 45 atoms): 219 to 2,630 s each on 16 vCPUs (AMD EPYC).", "a search of outer waters by a learned potential (OrbMol-v2, with a cheap continuum), with a closed-shell stand-in for the centre, 2 runs (43 to 45 atoms): 831 to 1,144 s each on 32 vCPUs (AMD EPYC).", "vibrations with outer waters by B3LYP-D4 in C-PCM water, in PySCF, 7 runs (37 to 45 atoms): 590 to 1,718 s each on 32 vCPUs (AMD EPYC, Intel Xeon).", "def2-TZVPD single points in PySCF, in three functionals in SMD water, 2 runs (43 to 45 atoms): 875 to 966 s each on 16 vCPUs (AMD EPYC, Intel Xeon).", "single point by B3LYP-D4 in C-PCM water, in PySCF (1 atoms): 10 s on 4 vCPUs (AMD EPYC).", "def2-TZVPD single points in PySCF, in three functionals in SMD water, 3 runs (37 atoms): 510 to 528 s each on 8 vCPUs (AMD EPYC)."]}